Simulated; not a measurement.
{"formula": "CsMn(SeO4)2", "space_group": "C2/m", "property": "orbital make-up of the electronic states", "method": {"name": "r²SCAN, with Löwdin's projections of the states", "program": "our DFT code", "known_error": "In our tests on 61 crystals, our DFT code and VASP agreed within 0.05 eV on a centre and 1 point on a share nine times in ten, but another choice of orbitals often changes a share by 10 to 60% of itself, and typically moves a centre by 0.1 eV, or by 0.3 for an early metal's d and 0.7 for a metal's p."}, "notes": ["Our DFT code projects the states on free atoms' orbitals, made orthogonal by Löwdin's method, and our own script averages over energy, so counts and shares are approximate.", "A shell's centre is the mean energy of the middle 80% of its filled states, over all its element's atoms, and its marks are the means around their 10% and 90% points. Its count includes its share of the bonds, so a formally empty shell has one too.", "What a shell has below the lowest energy that is counted, as in the 2s bands of N, O and F, is left out, so its count can be short.", "Energies are from the valence-band top, and states are counted down to −12 eV, or −17 for Cs 5p. A shell may have gaps between its marks, so its centre is a mean and needn't be a level. Weight in a distant band can pull a mark far out, and the centre too.", "The shares of the highest filled and the lowest empty state are means over any states that are degenerate with them. Those within 0.3 eV can differ, since a flatter band nearby can outweigh that state.", "The rest of the states lies in shells that aren't named, such as most elements' outer s, or in no orbital, as between the atoms. Most metals' empty p shells aren't projected on, so their neighbours' counts and shares take in part of that weight.", "The empty d shell of Cs isn't projected on, so the other atoms' shares take in part of that weight.", "These states are calculated without spin–orbit coupling, which would split Cs 5p and Se 4p.", "The remaining notes are on the crystal's structure and ground state.", "r²SCAN can choose the wrong magnetic order, or give one to a crystal that really has none."], "caution": "The crystal's structure or ground state is in some doubt; see the notes after the results.", "values": {"filled_shells": {"Cs 5p": {"electrons_per_atom": 6.0, "centre_eV": -6.45, "lower_mark_eV": -6.8, "upper_mark_eV": -5.5}, "Mn 3d": {"electrons_per_atom": 4.9, "centre_eV": -3.02, "lower_mark_eV": -6.1, "upper_mark_eV": -0.6}, "Se 4p": {"electrons_per_atom": 1.4, "centre_eV": -6.54, "lower_mark_eV": -7.5, "upper_mark_eV": -3.7}, "O 2p": {"electrons_per_atom": 4.9, "centre_eV": -3.49, "lower_mark_eV": -7.4, "upper_mark_eV": -1.6}}, "shares_within_0.3_eV_of_the_valence_band_top_percent": {"Mn 3d": 53, "O 2p": 38, "Se 4p": 2, "the rest": 7}, "shares_within_0.3_eV_of_the_conduction_band_bottom_percent": {"Mn 3d": 54, "O 2p": 34, "Se 4p": 2, "the rest": 10}, "shares_of_the_highest_filled_state_percent": {"Mn 3d": 53, "O 2p": 39, "Se 4p": 1, "the rest": 7}, "shares_of_the_lowest_empty_state_percent": {"Mn 3d": 54, "O 2p": 33, "Se 4p": 3, "the rest": 10}}, "structure": {"cell": {"a": 8.845, "b": 5.344, "c": 8.699, "beta": 93.29}, "sites": [["Cs", "2a", 0, 0, 0], ["Mn", "2c", 0, 0, 0.5], ["Se", "4i", 0.3721, 0, 0.6752], ["O", "4i", 0.2402, 0, 0.5377], ["O", "4i", 0.3186, 0, 0.8499], ["O", "8j", 0.014, 0.2502, 0.3401]], "relaxed_in": "r²SCAN", "starting_structure": "a calculated one, made by putting other elements into a structure from the Materials Project or the Crystallography Open Database and relaxing it with the learned potential PET-OMat"}, "ground_state": {"method": "r²SCAN", "program": "our DFT code", "energy_above_hull_meV_per_atom": 30, "magnetic_order": "antiferromagnetic"}, "notes_on_the_results": {"notes": ["The highest energy at which Cs 5p holds most of the states is −6.32 eV, with no empty range between that and the next filled states.", "The remaining notes are on the crystal's structure and ground state.", "In rougher runs, whose k-points may differ, another magnetic order lies only 0.4 meV per Mn above the one that is given, and has a gap in r²SCAN that is about 0.3 eV wider.", "Without a U, the gap in r²SCAN of a compound with moments on an open d shell can be several times too narrow."]}, "run_times": {"this_property": ["Our DFT code, r²SCAN single point with density of states (24 atoms, 144 k-points, 847-point k-mesh for the density of states, spin-polarised): 78 s on 16 vCPUs (AMD EPYC)."]}}